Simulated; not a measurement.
{"formula": "CdGeI4", "space_group": "C2/m", "property": "Bader charges", "method": {"name": "r²SCAN+rVV10, with Bader's analysis of the density", "program": "our DFT code", "known_error": "In our tests on over 100 crystals, our DFT code's and VASP's mean charges of an element differed by 0.01 e in the median, and by about 0.3 e at most, in perchlorates, where our DFT code's match a calculation with all the electrons."}, "notes": ["A Bader charge is not an oxidation state: in a salt it's usually smaller, and in an alloy it also counts how the atoms share the space.", "Our own script averages the atoms' charges, and gives any maximum of the density on a bond between two like atoms of a non-metal or metalloid to those atoms.", "The values leave out spin–orbit coupling.", "The remaining notes are on the crystal's structure and ground state.", "The gap of a halide in r²SCAN+rVV10 is typically 25 to 35% too narrow, by our tests."], "structure": {"cell": {"a": 15.664, "b": 4.237, "c": 7.322, "beta": 118.11}, "sites": [["Cd", "2a", 0, 0, 0], ["Ge", "2d", 0, 0.5, 0.5], ["I", "4i", 0.1263, 0, 0.7932], ["I", "4i", 0.3745, 0, 0.7083]], "relaxed_in": "r²SCAN+rVV10", "starting_structure": "a calculated one, made by putting other elements into a structure from the Materials Project or the Crystallography Open Database and relaxing it with the learned potential PET-OMat"}, "values": {"mean_charges_e": {"Cd": 0.9, "Ge": 0.75, "I": -0.41}, "mean_basin_volumes_Å3": {"Cd": 18.6, "Ge": 19.2, "I": 44.1}}, "ground_state": {"method": "r²SCAN+rVV10", "program": "our DFT code", "energy_above_hull_meV_per_atom": 5, "magnetic_order": "none"}, "run_times": {"this_property": ["Our DFT code, r²SCAN+rVV10 single point with Bader charges (6 atoms, 200 k-points): 36 s on 4 vCPUs (Intel Xeon)."]}}